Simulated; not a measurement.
{"film": "amorphous In–Ga–Zn oxide (In:Ga:Zn = 1:3:2)", "defect": "one H in an oxygen vacancy", "method": "Plane-wave PAW DFT in VASP 6.6.1, with the potentials In_d, Ga_d_GW, Zn, O and H, at 450 eV, in a periodic amorphous cell of about 72 metal atoms, made self-consistent at the one k-point (¼, ¼, ¼). Each run begins with a rough one in PBEsol, which in a charged cell gives a BRMIX warning, as it starts from neutral atoms. Every run is a single point at a structure that r²SCAN relaxed in our DFT code, in a cell that a learned potential had quenched. A defect's structure is a minimum from a search about one site. It needn't be the lowest there, nor its charge the stable one. The cell has one defect for about 100 O, and a uniform background cancels any charge. Its O are matched to the perfect film's by the least movement, which also names any vacant site, and a distance from the defect is from the nearest of that site and its H. r²SCAN and LAK are meta-GGAs, and HSE06 is a screened hybrid. A hyperfine coupling, as ESR or ENDOR sees it, is between the cell's one unpaired electron and a nucleus, with the atoms at rest, scalar relativity and no spin–orbit coupling. It has an isotropic (Fermi contact) part and a dipolar one, and its principal values include both. The core's polarisation is included for O, and left out for the metals. The nuclear g-factors are 5.586 for ¹H, −0.758 for ¹⁷O, 1.231 for ¹¹⁵In, 1.344 for ⁶⁹Ga and 0.350 for ⁶⁷Zn, from PySCF's table. An atom's spin is that within its own sphere, so the atoms' spins add up to less than one, and H's small sphere holds only about 37% of a neutral H atom's. The spread is the share of the atoms over which the spin lies, by the participation ratio of their spins' sizes. The pattern's standard deviation is that in field of all the ESR lines together, resolved splittings included, from the couplings of all the cell's In, Ga and H, taken as those isotopes, over all directions, at a g of 2 and in a much greater field. It isn't one line's width, and where one nucleus gives most of it, ESR may see separate lines. In, Ga and Zn count as bonded to O within 2.65, 2.35 and 2.5 Å, and to H within 2.45, 2.2 and 2.25, and H to O within 1.3. Sites with no such form, which can be most of them, give no value. Two sites that lead to one form count once, and a quantity is over those that have it in all its methods.", "film's_making": "The film is modelled by 8 cubic, periodic and stoichiometric cells of 168 atoms, with no surface and no hydrogen of their own. A learned potential cooled each from a melt, at 10 K/ps from 1,900 to 700 K, at no pressure. r²SCAN relaxed the cells to zero pressure, though a cube keeps a shear stress of about 1 GPa, and aged them: it put a vacancy (neutral, and +2) or a proton at each O, or a hydride beside each metal atom, relaxed, undid that and relaxed again, and kept any form that was over 0.04 eV lower with no O–O or metal–metal bond. A wider search can still find lower ones. A sputtered or ALD film isn't made so, and its structure may differ.", "known_errors": "Such a form is almost never the stable one, and many sites have none. Of about 2,100, 99% lay over the mean of the two neighbouring charges in HSE06, and a neutral H atom by 1.7 to 3.2 eV. In eight small radicals in r²SCAN, each element's largest principal values were on average within 3% of those of PySCF with all electrons. In another, whose spin lies in a p orbital of O, r²SCAN's isotropic part there was 50% too large, and HSE06's 4%. At a Zn with spin in its d shell, the core's term that is left out can exceed the isotropic coupling. In six defects' cells in r²SCAN, four k-points moved the largest isotropic coupling by at most 3%, though in three the gap closed, so a larger cell, which wasn't tried, might not hold the electron so. LAK's and HSE06's values are at r²SCAN's structure, and would differ at their own. No second code has repeated a film.", "lab_check": "Against the largest principal values at ten nuclei, of interstitial Zn in ZnSe, H in CaF₂, muonium in MgO and the radicals ZnH, GaO and InO, HSE06's median miss was 5%, with eight within 30%, which passes our bars of 15% and three quarters. r²SCAN's was 5%, and LAK's 6%. But the only Ga and In among them, in GaO and InO, were 46 and 68% too small in HSE06, 30 and 44% in r²SCAN, and 10 and 12% in LAK. We found no measured coupling of a vacancy, or in a film.", "summary_of": "Hyperfine couplings", "density_g/cm³": 5.48, "cells": 8, "the standard deviation of the whole ESR pattern at charge 0 (with one electron trapped on metals), in mT": {"values": 23, "how_many_of_those_are_of_a_form_that": {"lies over another that a wider search found at its site": 7, "is shallow in r²SCAN, and may ionise in a larger cell": 5, "is a separate and much higher structure": 1}, "mean": {"r²SCAN": 172.1, "LAK": 174.6, "HSE06": 178.9}, "standard_deviation": {"r²SCAN": 159.7, "LAK": 164.9, "HSE06": 166.7}}, "¹H's isotropic coupling at an H that isn't a hydroxyl's at charge 0 (with one electron trapped on metals), in MHz": {"values": 23, "how_many_of_those_are_of_a_form_that": {"lies over another that a wider search found at its site": 7, "is shallow in r²SCAN, and may ionise in a larger cell": 5, "is a separate and much higher structure": 1}, "standard_deviation": {"r²SCAN": 70, "LAK": 68, "HSE06": 65}, "least": {"r²SCAN": 1, "LAK": -1, "HSE06": 1}, "most": {"r²SCAN": 234, "LAK": 223, "HSE06": 220}, "mean_by_the_atom's_neighbours,_or_for_a_hydroxyl's_H_by_its_O's": {"Ga (3 values)": {"r²SCAN": 54, "LAK": 47, "HSE06": 49}, "Ga2 (6 values)": {"r²SCAN": 44, "LAK": 36, "HSE06": 39}, "GaZn (7 values)": {"r²SCAN": 74, "LAK": 73, "HSE06": 68}, "InGa (3 values)": {"r²SCAN": 108, "LAK": 102, "HSE06": 97}}}, "¹¹⁵In's isotropic coupling at the metal with the most spin at charge 0 (with one electron trapped on metals), in MHz": {"values": 4, "mean": {"r²SCAN": 4585, "LAK": 4699, "HSE06": 4775}, "standard_deviation": {"r²SCAN": 1530, "LAK": 1677, "HSE06": 1571}, "least": {"r²SCAN": 2694, "LAK": 2660, "HSE06": 2916}}, "⁶⁹Ga's isotropic coupling at the metal with the most spin at charge 0 (with one electron trapped on metals), in MHz": {"values": 17, "how_many_of_those_are_of_a_form_that": {"lies over another that a wider search found at its site": 7, "is shallow in r²SCAN, and may ionise in a larger cell": 4, "is a separate and much higher structure": 1}, "mean": {"r²SCAN": 2155, "LAK": 2243, "HSE06": 2206}, "standard_deviation": {"r²SCAN": 932, "LAK": 989, "HSE06": 948}}}